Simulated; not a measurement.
{"formula": "YSi3N5", "space_group": "P2_12_12_1", "property": "point defect", "of": {"defect": "Si on N's site", "site": ["N", "4a", 0.183, 0.7045, 0.6994]}, "method": {"name": "r²SCAN supercell at one k-point, searched from several starting structures in PBEsol, relaxed in VASP, given its energies by single points in our DFT code, corrected for its size, and set against HSE06's band edges", "program": "VASP 6.6.1 for the supercells' structures, with our DFT code for their energies, our DFT code for the band edges and the permittivity, and pydefect 0.10.1 for the correction", "known_error": "This sort of defect wasn't checked systematically, but donors' levels deeper than 0.1 eV were 0.4 eV from measured ones on average, and anion vacancies' 0.6 eV; formation energies were 0.5 eV off for Schottky and Frenkel pairs, nearly all in halides, and a like calculation of neutral oxygen vacancies was 0.8 eV off. All those tests but the oxygen vacancies' had VASP's energies for the supercells, and not our DFT code's. The cells weren't relaxed again in our DFT code, which would usually change the energies only slightly. A capture's relaxation and emission peak are more sensitive to that."}, "notes": ["The remaining notes are on the crystal's structure and ground state.", "The gap in r²SCAN is typically 20 to 30% too narrow, by our tests."], "caution": "Some of these results are doubtful; see the notes after them.", "values": {"host_band_gap_eV": 5.14, "stable_charges": [3, 2, 1, -1], "further_charges_may_be_stable": true, "transition_levels": [{"charges": "+3/+2", "above_valence_band_eV": null, "below_conduction_band_eV": null}, {"charges": "+2/+1", "above_valence_band_eV": 1.72, "below_conduction_band_eV": 3.43}, {"charges": "+1/-1", "above_valence_band_eV": 2.86, "below_conduction_band_eV": 2.29}], "formation_energy_with_fermi_level_at_valence_band_top_eV": {"+3": null, "+2": -0.19, "+1": null, "0": 4.53, "-1": 7.25}, "formation_energy_with_fermi_level_in_mid_gap_eV": null, "growth_for_these_energies": {"favours_the_defect": "most", "chemical_potentials_from_elements_at_0_K_eV": {"Si": 0.0, "N": -2.25}, "in_equilibrium_with": ["the phases into which the crystal would decompose, in its place", "elemental Si", "solid Si₃N₄ from the Materials Project"]}, "opposite_growth": {"chemical_potentials_from_elements_at_0_K_eV": {"Si": -1.62, "N": -1.03}, "in_equilibrium_with": ["the phases into which the crystal would decompose, in its place", "N₂ gas at 1000 K and 1 bar", "solid Si₃N₄ from the Materials Project"], "adds_to_formation_energy_eV": 2.83}, "unpaired_electrons": {"+3": null, "+2": 1, "+1": null, "-1": 0}, "capture_of_a_carrier": {"charge_before": -1, "captures": "hole", "zero_phonon_line_eV": 2.72, "relaxation_energy_eV": null, "mean_phonon_energy_meV": null, "huang_rhys_factor": null, "classical_barrier_to_nonradiative_capture_eV": null, "emission_peak_if_radiative_eV": null, "emission_width_at_300_K_eV": null}}, "structure": {"cell": {"a": 4.715, "b": 7.74, "c": 11.158}, "sites": [["Y", "4a", 0.0034, 0.0536, 0.3201], ["Si", "4a", 0.0039, 0.7914, 0.5824], ["Si", "4a", 0.0318, 0.6626, 0.8354], ["Si", "4a", 0.0412, 0.9634, 0.0399], ["N", "4a", 0.0782, 0.8431, 0.9163], ["N", "4a", 0.1812, 0.8819, 0.1693], ["N", "4a", 0.183, 0.7045, 0.6994], ["N", "4a", 0.2048, 0.4782, 0.9002], ["N", "4a", 0.2275, 0.1452, 0.9839]], "relaxed_in": "r²SCAN", "starting_structure": "a guess, made by putting other elements into another crystal's structure, and relaxing or resizing it with learned potentials"}, "ground_state": {"method": "r²SCAN", "program": "our DFT code", "energy_above_hull_meV_per_atom": 31, "magnetic_order": "none"}, "notes_on_the_results": {"notes": ["Charges from +3 to −1 were calculated, in a supercell of 72 atoms whose images lie 9.1 Å apart. There, at one mean-value k-point, away from Γ, VASP relaxed 18 defect structures with PBEsol, and then, with r²SCAN, the best at each charge that the defect held. A relaxation stops, often at its first step in the second functional, once it is predicted to gain under 4 meV more in the first or 8 meV in the second, and that gain is counted. One that runs out of steps may have up to 50 meV left. The size correction (after Kumagai and Oba) uses a static permittivity of 12.4 to 17.3 by axis. Of three sites it is on the one that is lowest at a charge of −1, by 0.27 and 1.13 eV in PBEsol. Its other charges were started only there, and on another site its levels may differ. Of the five sites that N has, only three were calculated.", "Aligned by the mean electrostatic potential, HSE06's valence-band top lies 0.61 eV below r²SCAN's, and its conduction-band bottom 0.21 eV above r²SCAN's, whose gap is 4.33 eV with the supercell's settings. Unless it is said below, a deep level stays put while those edges move, so its depth changes by that edge's shift.", "The formation energies and levels are from single points in our DFT code with r²SCAN, at the same k-point, on the structures that VASP relaxed: the perfect cell's and the defect's at charges of +3, +2, +1, 0 and −1. The elements' energies are our DFT code's too, as the chemical potentials are. The structures, the spins, the orbitals that decide which states count and the relaxation that follows a capture are VASP's. So are r²SCAN's own gap and band edges above, and the energy by which the perfect crystal traps a carrier, which therefore compares only roughly with the energies here.", "The level (+1/−1) takes more than one electron at once (negative U), and there the charge 0 lies 0.14 eV higher.", "At a charge of −1, it has 2 Si at 2.18 Å, 1 N at 2.54 Å and 2 Y at 2.67 to 2.73 Å, where N had 2 Si at 1.70 Å and 2 Y at 2.51 to 2.74 Å, and lies 0.5 Å off the site. At a charge of +1, it has 1 N at 1.93 Å, 2 Si at 2.24 Å and 1 Y at 2.65 Å, where N had 2 Si at 1.70 Å and 1 Y at 2.51 Å, and lies 1.1 Å off the site. At a charge of +2, with one unpaired electron and 62% of the atoms' spin on one Si and one Y, it has 1 N at 1.83 Å and 1 Si at 2.22 Å, where N had 2 Si at 1.70 Å and 1 Y at 2.51 Å (of which 1 Y is now 2.74 Å away and 1 Si is now 2.24 Å away), and lies 1.1 Å off the site. At a charge of +3, it has 2 N at 1.84 to 1.99 Å and 1 Si at 2.13 Å, where N had 2 Si at 1.70 Å and 1 Y at 2.51 Å (of which 1 Y is now 3.33 Å away and 1 Si is now 2.39 Å away), and lies 0.9 Å off the site, and 2 N atoms have moved 0.6 to 0.8 Å off their sites.", "These energies put the crystal 31 meV per atom above its competing phases of other formulas, so it is taken as level with them, which narrows the chemical potentials' range or fixes them.", "At a charge of −1 the defect can capture a hole from the valence-band top, which frees 2.72 eV. The energy that the atoms then give to phonons is too sensitive to the small forces that were left on the initial structure, so it isn't given, and nor is what follows from it. Any error in HSE06's gap passes into these energies. This capture is at the level (0/−1), 2.72 eV above the valence-band top and 2.43 eV below the conduction-band bottom. That isn't among the levels above, since the state at a charge of 0 misses being stable by 0.14 eV where it comes nearest. In that state, with one unpaired electron and 76% of the atoms' spin on one Y, two Si and one N, it has 1 N at 2.16 Å and 2 Si at 2.19 to 2.31 Å, where N had 2 Si at 1.70 Å and 1 Y at 2.51 Å (of which 1 Y is now 2.74 Å away), and lies 0.8 Å off the site. The hole is taken from its band's edge, though by this method it first traps itself in this crystal, by 0.58 eV, which would lower the zero-phonon line by as much.", "A separate search, for the crystal's doping limits, found this defect lower at a charge of +7, +6, +5, +4, +3, −2 and −3 (for a charged state, that is VASP's energy plus the two codes' difference in this study), though perhaps on another site. So a stable charge or a level may be missing or wrong here.", "N₂ is taken as no richer than at 1000 K and 1 bar, and all else is at 0 K. With the Fermi level near enough to the valence-band top its energy is below zero, so it would form until it had pushed the Fermi level back.", "The size correction reaches 1.5 eV, so the energy at a charge of +3 is less sure. No charge more positive than +3 was calculated, though it may reach one, so a level may be missing, and the formation energy too high. Only the nearest neighbours are listed, so longer bonds may be left out. HSE06 often makes so wide a gap too narrow, by a few tenths of an eV or, in the widest, by over 2 eV, so levels may lie further from one edge or both than is given, and one just inside the true gap may be missed. The edges' error also passes into the formation energies of charged states, and of those with a shallow or localised carrier.", "With two or more holes, this defect may have a lower structure than the search found, since the atoms around it can then bond or move in more ways than were tried. So the values that this is likeliest to change aren't given, and the others are for the structures that were found.", "At some charges this defect may have a lower structure than the one that is described here, on this site or another. So the values that this is likeliest to change aren't given, and the others are for the structures that were found."]}, "run_times": {"this_property": ["Our DFT code, r²SCAN single point (36 atoms, 30 k-points): 22 s on 4 vCPUs (AMD EPYC).", "Our DFT code, HSE06 single point with band energies (36 atoms, 18 k-points, bands at 6 k-points): 3.4 min on 16 vCPUs (AMD EPYC).", "Our DFT code, r²SCAN single point with band energies (36 atoms, 72 k-points, bands at 4 k-points): 16 s on 16 vCPUs (AMD EPYC).", "Our DFT code, r²SCAN DFPT Γ-point phonons, permittivity and Born charges with their ground state (36 atoms, 30 k-points, further k-points of its own for the field's response): 2.4 min on 16 vCPUs (AMD EPYC).", "pydefect, finite-size charge corrections, 20 runs: 2 to 4 s each on 4 vCPUs, summing to 50 s.", "Our DFT code, r²SCAN single point, 6 runs (72 atoms, 1 k-point): from 28 s to 86 s (spin-polarised) on 4 vCPUs (Intel Xeon), summing to 5.2 min.", "Its runs, timed or not, include those on the perfect crystal, and any on an element, but not those behind its hull of competing phases."]}}